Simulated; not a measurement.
{"formula": "Ba3Hf2VO9", "space_group": "C2/m", "property": "effective masses", "method": {"name": "r²SCAN+U without spin–orbit coupling or phonons, as the bare bands' conductivity masses, averaged over each edge's carriers at 300 K", "program": "The DFT code and BoltzTraP2 26.3.1"}, "notes": ["A carrier's mass is the harmonic mean over directions.", "The distance to the next band is the least at one k-point, among the states within 0.1 eV of the edge.", "The masses are averaged over magnetic domains.", "The moments are held in their order, which a real crystal may have lost at 300 K. Another order, even of nearly the same energy, can halve or double a heavy mass.", "These masses can depend strongly on the U, and with the same U two codes differed by a quarter in one of our tests. Real carriers in such a crystal may hop as small polarons, which are left out.", "The remaining notes are on the crystal's structure and ground state.", "r²SCAN+U can choose the wrong magnetic order, or give one to a crystal that really has none.", "A U can give moments to a compound with one d electron that really has none, as it does the metal SrVO₃, and VO₂, whose ions really pair.", "With a U, an order of the d orbitals can distort a crystal far more than it really does."], "caution": "Some of these results are doubtful; see the notes after them.", "values": {"electron_mass_mₑ": 2.5, "electron_masses_by_direction_mₑ": {"normal to the bc plane": 1.2, "along b": 3.4, "along c": 12}, "electron_density_of_states_mass_mₑ": 5.3, "effective_density_of_conduction_states_at_300_K_per_cm3": 3.1e+20, "distance_to_the_next_conduction_band_of_its_spin_eV": 0.01, "hole_mass_mₑ": 4.9, "hole_masses_by_direction_mₑ": {"at 21° from [10−1]": 3.0, "along b": 4.5, "at 2° from [101]": 19}, "hole_density_of_states_mass_mₑ": 5.0, "effective_density_of_valence_states_at_300_K_per_cm3": 2.8e+20, "distance_to_the_next_valence_band_of_its_spin_eV": 1.03}, "structure": {"cell": {"a": 9.992, "b": 5.828, "c": 7.106, "beta": 90.89}, "sites": [["Ba", "2a", 0, 0, 0], ["Ba", "4i", 0.3341, 0, 0.3368], ["Hf", "4i", 0.334, 0, 0.8273], ["V", "2c", 0, 0, 0.5], ["O", "2b", 0, 0.5, 0], ["O", "4e", 0.25, 0.25, 0], ["O", "4i", 0.1534, 0, 0.6578], ["O", "8j", 0.0846, 0.2452, 0.3398]], "relaxed_in": "r²SCAN+U (U = 1 eV on V)", "starting_structure": "a calculated one from the Alexandria database"}, "ground_state": {"method": "r²SCAN+U", "program": "dft", "energy_above_hull_meV_per_atom": 33, "magnetic_order": "antiferromagnetic"}, "notes_on_the_results": {"notes": ["The gap of these bands, 1.17 eV, is well under HSE06's, 2.69, but HSE06 can overstate the gaps of such compounds, so either may be the nearer.", "The magnetic cell is twice as large as the crystal's primitive cell. That folds the bands, so the next band can be the same one, brought from another wavevector.", "The remaining notes are on the crystal's structure and ground state.", "The crystal's relaxation began in space group P-3m1 with 15 atoms in the primitive cell, and didn't keep that symmetry.", "The lowest calculated mixture of competing phases rests on the fitted energy of V, with which that metal's compounds are usually off by 0.1 eV for each of its atoms, and seldom by over 0.3. Alloys and other metal-rich compounds of V are left out in r²SCAN+U, and one of them might lower the mixture."], "on_the_method": {"known_error": "We have no test on magnets or on bands as narrow as its holes', whose masses depend strongly on the functional and the U, and whose real carriers often hop as small polarons."}}, "run_times": {"this_property": ["r²SCAN+U single point with band energies, 6 runs (30 atoms, 120 k-points, spin-polarised): from 67 s (bands at 14 k-points) to 4.2 min (bands at 320 k-points) on 16 vCPUs (AMD EPYC), summing to 17 min.", "BoltzTraP2, band interpolation and Boltzmann transport (30 atoms, 6 bands, 591 irreducible k-points): 22 s on 4 vCPUs (AMD EPYC).", "Together these used 4.5 vCPU-hours."]}}